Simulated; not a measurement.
{"material": "Two layers of MoSi₂N₄, parallel, at −4% biaxial strain", "series": ["Two layers of MoSi₂N₄, parallel: the biaxial strain changes"], "method": "Plane-wave PAW DFT in VASP, with static nuclei and a dipole correction, for a free-standing stack. It's relaxed in r²SCAN+rVV10 at 550 eV and 15×15 k-points, and again in each of rev-vdW-DF2, optB86b-vdW and LDA, on that method's own lattice. The lattice is the lone layer's, with the stated strain (positive is tensile). HSE06-D3(BJ) gives single points on the r²SCAN+rVV10 structures, at 450 eV and 6×6 k-points. Levels are generalised Kohn–Sham ones, on the mesh and the lines of symmetry, or for HSE06 on its mesh and at the main method's edges and valleys. Spin–orbit coupling is left out unless it's named, and starts with spin were tried in r²SCAN+rVV10. Each layer's type of structure is assumed, and it may never have been made in that form. The whole upper layer is shifted along the cell's long diagonal, and at each shift only its mean place in the plane is held. Each stacking keeps its symmetry, which in the hollows is threefold. Barriers and stresses are read from a Fourier series through those energies and slopes. Real bilayers switch by moving their walls, so the barrier gives no coercive field. The FFT grids are set by hand, so that compared runs share them, and VASP warns wherever one is under its accurate size.", "definitions": "In the eclipsed stacking the facing anions lie over each other, and the hollow ones are a third and two thirds of the cell's long diagonal from it. A stacking's letters are its planes' sites from the bottom, with capitals for the anions and a space between layers. Two layers are parallel if the sites run the same way from the first plane of each to its second. The binding energy is against the layers alone on the same lattice, per area of one interface, and a spacing is between the facing planes of atoms. The potential's step is the electrostatic potential in the vacuum above less that below, and so is positive where the dipole points up. An electron's vacuum level is that much higher below than above. The polarisation is the dipole per area, which is ε₀ times the step. The moved electrons are those that cross the middle of a gap as the layers are put together.", "known_errors": ["Against measurements, r²SCAN+rVV10's mean absolute error, as a share of their mean, is 16% for the steps of BN's and four dichalcogenides' parallel stacks of 2 to 6 layers (chiefly Wang et al., arXiv:2108.07659, and Cao et al., arXiv:2407.20303; 14 values, mostly too low; 18% in changes between like cases, with 13 of 16 the right way; mark met); 2.8% for a BN bilayer's steps up to 1.7 GPa (arXiv:2609.30491; 5 values, mostly too high; 13% in changes between like cases, with 10 of 10 the right way; mark met); 6% for the splittings at K between the layers of WSe₂ (2 values; 36% in changes between like cases, with 1 of 1 the right way; mark met); 7% for bilayers' shear modes (10 values, mostly too low; 29% in changes between like cases, with 4 of 4 the right way; mark met); 6% for their breathing modes (7 values, mostly too low; 48% in changes between like cases, with 5 of 5 the right way; mark met); 51% for a shear wall's width in WS₂ (Weston et al., arXiv:1911.12664, who don't define it; 1 value, too high; mark missed); 0.3% for hexagonal layers' lattice constants, against their bulk crystals' (11 values, mostly too high; 2.2% in changes between like cases, with 53 of 53 the right way; mark met); 1.6% for the distances between layers' middles, against their bulk crystals' (13 values, mostly too high; 3.4% in changes between like cases, with 67 of 67 the right way; mark met). The marks are our own, and were set beforehand.", "Barriers and binding energies weren't checked against measurements. In an early sample of these bilayers, the bridge's energy differs from the RPA's by 6% (40 cases, and 30% at worst) in r²SCAN+rVV10, and by 77% (40 cases, mostly above, and 124% at worst) in HSE06-D3(BJ). Neither the RPA nor HSE06-D3(BJ) has its own spacings, on which that energy depends steeply.", "The LDA has no long-range dispersion. Its binding energies in an early sample of bilayers differ from r²SCAN+rVV10's by 34% (144 cases, mostly below, and 50% at worst).", "In an early sample, Quantum ESPRESSO differs from VASP by 7% (47 cases, mostly below, and at worst −9.9 against +1.9 mV) in the step, and 11% (56 cases, mostly below, and 18% at worst) in the bridge's energy. Each such percentage is the sum of the differences' sizes over the sum of the values'. A later case can differ by more than the sample's worst.", "A Janus layer's own step differs between the codes through Quantum ESPRESSO's potentials, which were made for PBE. In one MoSSe layer its step is 11% under VASP's with PseudoDojo's and 5% over with SG15's, while harder potentials move VASP's by under 2%.", "Band edges and gaps weren't checked against measurements. These methods' gaps, HSE06's included, are usually under a free layer's quasiparticle gap."], "layers_from_the_bottom": [{"layer": "MoSi₂N₄", "structure": "of MoSi₂N₄'s type", "r²SCAN+rVV10": {"own_lattice_constant_A": 2.891, "strain_percent": -4.0, "size_of_its_own_step_V": 0.0}}], "symmetry": "The two hollow stackings are each other's mirror images, with the same energy and opposite dipoles. So only the first is listed, and the bridge and the eclipsed stacking have no vertical dipole.", "lattice_constant_A": {"r²SCAN+rVV10": 2.775, "rev-vdW-DF2": 2.787, "optB86b-vdW": 2.787, "LDA": 2.763}, "binding_energy_in_the_lower_hollow_meV_per_A2": {"r²SCAN+rVV10": 27.04, "LDA": 8.19}, "stackings": {"first hollow": {"sites": "AbBcBbA BcCaCcB", "spacing_A": {"r²SCAN+rVV10": 2.994, "rev-vdW-DF2": 2.99, "optB86b-vdW": 2.986, "LDA": 3.014}, "potential's_step_mV": {"r²SCAN+rVV10": 81.5, "rev-vdW-DF2": 85.2, "optB86b-vdW": 85.1, "LDA": 79.9, "HSE06-D3(BJ)": 78.5}, "upward_force_left_on_the_upper_layer_eV_per_A_per_cell": {"HSE06-D3(BJ)": -0.079}, "electrons_moved_up_1e12_per_cm2": {"r²SCAN+rVV10": [-1.59]}, "rise_of_the_mean_potential_at_the_atoms_between_the_layers_mV": {"r²SCAN+rVV10": 79.1, "rev-vdW-DF2": 82.8, "rev-vdW-DF2 with spin–orbit coupling": 82.8, "optB86b-vdW": 82.8, "LDA": 77.7, "HSE06": 76.3}, "shear_mode_of_rigid_layers_per_cm": {"r²SCAN+rVV10": 16.3, "rev-vdW-DF2": 15.4, "optB86b-vdW": 15.5, "LDA": 14.0}, "breathing_mode_of_rigid_layers_per_cm": {"r²SCAN+rVV10": 33.2, "rev-vdW-DF2": 32.3, "optB86b-vdW": 32.5, "LDA": 26.5}, "gap_eV": {"r²SCAN+rVV10": 2.846, "rev-vdW-DF2": 2.612, "rev-vdW-DF2 with spin–orbit coupling": 2.547, "optB86b-vdW": 2.617, "LDA": 2.626, "HSE06": 3.293}, "valence_and_conduction_edges_against_the_vacuum_above_eV": {"r²SCAN+rVV10": [-5.933, -3.088], "rev-vdW-DF2": [-6.001, -3.389], "rev-vdW-DF2 with spin–orbit coupling": [-5.942, -3.395], "optB86b-vdW": [-5.966, -3.349], "LDA": [-6.075, -3.449], "HSE06": [-6.262, -2.969]}, "their_places": {"r²SCAN+rVV10": ["K, with 100% and 0% on the layers from the bottom", "K, with 0% and 100% on the layers from the bottom"], "rev-vdW-DF2 with spin–orbit coupling": ["K, with 100% and 0% on the layers from the bottom", "K, with 0% and 100% on the layers from the bottom"], "HSE06": ["K, with 100% and 0% on the layers from the bottom", "K, with 0% and 100% on the layers from the bottom"]}}, "bridge": {"sites": "midway between the hollows", "energy_over_the_first_hollow_meV_per_cell": {"r²SCAN+rVV10": 9.23, "LDA": 6.5, "HSE06-D3(BJ)": 12.21}, "spacing_A": {"r²SCAN+rVV10": 3.05, "LDA": 3.094}, "upward_force_left_on_the_upper_layer_eV_per_A_per_cell": {"HSE06-D3(BJ)": -0.073}}, "eclipsed": {"sites": "AbBcBbA AbBcBbA", "energy_over_the_first_hollow_meV_per_cell": {"r²SCAN+rVV10": 50.63, "rev-vdW-DF2": 44.33, "optB86b-vdW": 45.11, "LDA": 30.05, "HSE06-D3(BJ)": 72.93}, "spacing_A": {"r²SCAN+rVV10": 3.392, "rev-vdW-DF2": 3.379, "optB86b-vdW": 3.367, "LDA": 3.512}, "upward_force_left_on_the_upper_layer_eV_per_A_per_cell": {"HSE06-D3(BJ)": -0.073}}}, "sliding_between_the_hollows": {"change_in_the_step_from_the_first_to_the_second_mV": {"r²SCAN+rVV10": -163.0, "rev-vdW-DF2": -170.5, "optB86b-vdW": -170.2, "LDA": -159.9, "HSE06-D3(BJ)": -157.0}, "half_the_change_in_polarisation_pC_per_m": {"r²SCAN+rVV10": 0.722, "rev-vdW-DF2": 0.755, "optB86b-vdW": 0.753, "LDA": 0.708, "HSE06-D3(BJ)": 0.695}, "methods_agree_on_that_change's_sign": "yes", "barrier_from_the_lower_hollow_meV_per_cell": {"r²SCAN+rVV10": 9.23, "LDA": 6.5}, "barrier_from_the_lower_hollow_meV_per_A2": {"r²SCAN+rVV10": 1.384, "LDA": 0.982}, "largest_shear_stress_out_of_the_lower_hollow_MPa": {"r²SCAN+rVV10": 430.0, "rev-vdW-DF2": 382.0, "optB86b-vdW": 386.0, "LDA": 310.0}}, "lone_wall_between_opposite_domains": {"model": "These are worked out from each method's sliding curve and the layer's stiffness, by the continuum Frenkel–Kontorova model of two flat sheets that share the strain, and not from a cell with a wall in it. A shear wall runs along the slip, and a tensile one across it. The width is the slip over its steepest gradient.", "layer's_C11_and_C12_N_per_m": {"r²SCAN+rVV10": [725.1, 249.2], "rev-vdW-DF2": [674.5, 230.2], "optB86b-vdW": [674.5, 230.6], "LDA": [695.7, 244.5]}, "shear_wall's_energy_eV_per_nm": {"r²SCAN+rVV10": 1.512, "rev-vdW-DF2": 1.389, "optB86b-vdW": 1.395, "LDA": 1.248}, "shear_wall's_width_nm": {"r²SCAN+rVV10": 8.3, "rev-vdW-DF2": 8.55, "optB86b-vdW": 8.5, "LDA": 9.55}, "tensile_wall's_energy_eV_per_nm": {"r²SCAN+rVV10": 2.64, "rev-vdW-DF2": 2.42, "optB86b-vdW": 2.432, "LDA": 2.192}, "tensile_wall's_width_nm": {"r²SCAN+rVV10": 14.49, "rev-vdW-DF2": 14.89, "optB86b-vdW": 14.81, "LDA": 16.77}}, "r²SCAN+rVV10_along_the_long_diagonal": {"shift_from_the_eclipsed_stacking_A": [0.0, 0.801, 1.602, 2.003, 2.403], "energy_meV_per_cell": [50.63, 28.9, 0.0, 5.05, 9.23], "spacing_A": [3.392, 3.198, 2.994, 3.024, 3.05], "potential's_step_mV": [0.0, 17.5, 81.5, 55.1, 0.0]}, "r²SCAN+rVV10_structure_in_the_first_hollow": {"cell_A": [[2.4034, -1.3876, 0.0], [2.4034, 1.3876, 0.0], [0.0, 0.0, 32.0]], "fractional_positions": {"N": "0.0000 0.0000 0.2310; 0.3333 0.3333 0.3021; 0.3333 0.3333 0.3822; 0.0000 0.0000 0.4532; 0.3333 0.3333 0.5468; 0.6667 0.6667 0.6178; 0.6667 0.6667 0.6979; 0.3333 0.3333 0.7690", "Si": "0.3333 0.3333 0.2481; 0.3333 0.3333 0.4362; 0.6667 0.6667 0.5638; 0.6667 0.6667 0.7519", "Mo": "0.6667 0.6667 0.3421; 0.0000 0.0000 0.6579"}}, "run_times": ["r²SCAN+rVV10 relaxation in VASP, 8 runs (7 to 14 atoms): 109 to 613 s each on 16 vCPUs (AMD EPYC, Intel Xeon).", "r²SCAN+rVV10 relaxation in VASP, 4 runs (14 atoms): 615 to 1,651 s each on 32 vCPUs (AMD EPYC, Intel Xeon).", "r²SCAN+rVV10 single point and bands in VASP (14 atoms): 193 s on 32 vCPUs (AMD EPYC).", "r²SCAN+rVV10 single points in VASP (14 atoms): 1,125 s on 16 vCPUs (AMD EPYC).", "rev-vdW-DF2 relaxation in VASP, 3 runs (7 atoms): 74 to 242 s each on 8 vCPUs (AMD EPYC).", "rev-vdW-DF2 relaxation in VASP, 7 runs (7 to 14 atoms): 160 to 1,361 s each on 16 vCPUs (AMD EPYC, Intel Xeon).", "rev-vdW-DF2 single point and bands in VASP (14 atoms): 118 s on 32 vCPUs (AMD EPYC).", "rev-vdW-DF2 single point and bands with spin–orbit coupling in VASP (14 atoms): 1,035 s on 32 vCPUs (AMD EPYC).", "rev-vdW-DF2 single points in VASP (14 atoms): 707 s on 16 vCPUs (AMD EPYC).", "optB86b-vdW relaxation in VASP, 3 runs (7 atoms): 65 to 247 s each on 8 vCPUs (AMD EPYC, Intel Xeon).", "optB86b-vdW relaxation in VASP, 7 runs (7 to 14 atoms): 178 to 841 s each on 16 vCPUs (AMD EPYC, Intel Xeon).", "optB86b-vdW single point and bands in VASP (14 atoms): 156 s on 32 vCPUs (AMD EPYC).", "optB86b-vdW single points in VASP (14 atoms): 380 s on 16 vCPUs (AMD EPYC).", "LDA relaxation in VASP, 3 runs (7 atoms): 62 to 149 s each on 8 vCPUs (AMD EPYC).", "LDA relaxation in VASP, 7 runs (7 to 14 atoms): 159 to 752 s each on 16 vCPUs (AMD EPYC, Intel Xeon).", "LDA single point and bands in VASP (14 atoms): 125 s on 32 vCPUs (AMD EPYC).", "LDA single points in VASP (14 atoms): 592 s on 16 vCPUs (AMD EPYC).", "HSE06-D3(BJ) single point in VASP, 3 runs (14 atoms): 750 to 854 s each on 32 vCPUs (AMD EPYC).", "r²SCAN+rVV10 single points with spin in VASP (14 atoms): 1,207 s on 16 vCPUs (AMD EPYC).", "r²SCAN+rVV10 single points of the layers, together and alone, in VASP (14 atoms): 336 s on 16 vCPUs (AMD EPYC)."]}